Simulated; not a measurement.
{"series": "insertion in a surface bond, as the reaction changes (crystal: Ge; face: (110); cover of the other sites: H; at a surface Ge atom)", "what_changes": "the reaction", "about": "These values are gathered from the members' own records, and the series may have further members that aren't given here. A pair of members is compared in the methods that have both. The methods disagree on it if two put it in opposite orders, each by more than any stated margin, and it's otherwise too close to tell if one is within that margin. Signs are counted likewise. A percentage is null where the mean size is within the margin. Agreement between methods doesn't show that they're right.", "quantities": [{"quantity": "the barrier from the lowest earlier minimum on the surface to the saddle, in eV", "methods_and_checks": [{"for": ["GaCH₃(g) + H* → GaH(CH₃)*"], "about": "Plane-wave PAW DFT on slabs in the DFT code, with no zero-point terms. A learned potential proposed the structures, r²SCAN+rVV10 converged them, and any other method is a single point on those. This sort of step hasn't been checked against measurements. Where 17 of our saddles' energies from the gas were set against experiments, mostly for small molecules on silicon and metals, r²SCAN+rVV10 was off by 0.38 eV on average (70% of their mean size), and too low in 16. On the same structures the error was 0.30 eV (55%) in rev-vdW-DF2, 0.28 eV (51%) in RPBE. RPBE has no dispersion term, so can put a state that dispersion binds, as it does a large adsorbed molecule, far too high. The methods' agreement is therefore also counted without it."}, {"for": ["GeCl₂(g) + H* → GeHCl₂*", "GeH₂(g) + H* → GeH₃*", "SiCl₂(g) + H* → SiHCl₂*", "SiHSiH₃(g) + H* → SiH₂(SiH₃)*", "SiH₂(g) + H* → SiH₃*", "SnCl₂(g) + H* → SnHCl₂*"], "about": "Plane-wave PAW DFT on slabs in the DFT code, with no zero-point terms. A learned potential proposed the structures, r²SCAN+rVV10 converged them, and any other method is a single point on those. This sort of step hasn't been checked against measurements. Where 17 of our saddles' energies from the gas were set against experiments, mostly for small molecules on silicon and metals, r²SCAN+rVV10 was off by 0.38 eV on average (70% of their mean size), and too low in 16. On the same structures the error was 0.30 eV (55%) in rev-vdW-DF2, 0.28 eV (51%) in RPBE. RPBE has no dispersion term, so can put a state that dispersion binds, as it does a large adsorbed molecule, far too high. The methods' agreement is therefore also counted without it. A value “on a cluster” is a hybrid's on the slab, corrected to the named method on a cluster that is cut from it, and so isn't independent of that hybrid's."}], "members": [{"member": "GaCH₃(g) + H* → GaH(CH₃)*", "r²SCAN+rVV10": 0.38, "HSE06-D3(BJ)": 0.59, "rev-vdW-DF2": 0.36, "RPBE": 0.42, "ωB97M-V": 0.96}, {"member": "GeCl₂(g) + H* → GeHCl₂*", "r²SCAN+rVV10": 1.17, "CCSD(T) on a cluster": 1.26, "HSE06-D3(BJ)": 1.21, "rev-vdW-DF2": 1.22, "RPBE": 1.34, "ωB97M-V": 1.31}, {"member": "GeH₂(g) + H* → GeH₃*", "r²SCAN+rVV10": 0.06, "CCSD(T) on a cluster": 0.1, "HSE06-D3(BJ)": 0.1, "rev-vdW-DF2": 0.08, "RPBE": 0.13, "ωB97M-V": 0.19}, {"member": "SiCl₂(g) + H* → SiHCl₂*", "r²SCAN+rVV10": 0.66, "CCSD(T) on a cluster": 0.77, "HSE06-D3(BJ)": 0.68, "rev-vdW-DF2": 0.72, "RPBE": 0.75, "ωB97M-V": 0.82}, {"member": "SiHSiH₃(g) + H* → SiH₂(SiH₃)*", "note": "A path with no barrier was found."}, {"member": "SiH₂(g) + H* → SiH₃*", "note": "A path with no barrier was found."}, {"member": "SnCl₂(g) + H* → SnHCl₂*", "r²SCAN+rVV10": 1.45, "CCSD(T) on a cluster": 1.59, "HSE06-D3(BJ)": 1.49, "rev-vdW-DF2": 1.47, "RPBE": 1.64, "ωB97M-V on a cluster": 1.58}], "agreement": {"margin": 0.03, "all methods but RPBE and CCSD(T) on a cluster and ωB97M-V on a cluster": {"on_each_member's_sign": {"agree": 5, "disagree": 0}, "on_each_pair's_order": {"agree": 9, "disagree": 1}}, "all methods": {"on_each_member's_sign": {"agree": 5, "disagree": 0}, "on_each_pair's_order": {"agree": 9, "disagree": 1}}, "HSE06-D3(BJ) against r²SCAN+rVV10": {"on_each_member's_sign": {"agree": 5, "disagree": 0}, "on_each_pair's_order": {"agree": 10, "disagree": 0}, "mean_difference": 0.07, "mean_absolute_difference_as_percent_of_the_mean_size": 9.4, "mean_absolute_difference_in_changes_between_members_as_percent_of_their_mean_size": 10.6}, "rev-vdW-DF2 against r²SCAN+rVV10": {"on_each_member's_sign": {"agree": 5, "disagree": 0}, "on_each_pair's_order": {"agree": 10, "disagree": 0}, "mean_difference": 0.026, "mean_absolute_difference_as_percent_of_the_mean_size": 4.6, "mean_absolute_difference_in_changes_between_members_as_percent_of_their_mean_size": 5.3}, "ωB97M-V against r²SCAN+rVV10": {"on_each_member's_sign": {"agree": 4, "disagree": 0}, "on_each_pair's_order": {"agree": 5, "disagree": 1}, "mean_difference": 0.253, "mean_absolute_difference_as_percent_of_the_mean_size": 44.5, "mean_absolute_difference_in_changes_between_members_as_percent_of_their_mean_size": 38.0}, "RPBE against r²SCAN+rVV10": {"on_each_member's_sign": {"agree": 5, "disagree": 0}, "on_each_pair's_order": {"agree": 10, "disagree": 0}, "mean_difference": 0.112, "mean_absolute_difference_as_percent_of_the_mean_size": 15.1, "mean_absolute_difference_in_changes_between_members_as_percent_of_their_mean_size": 11.2}, "CCSD(T) on a cluster against r²SCAN+rVV10": {"on_each_member's_sign": {"agree": 4, "disagree": 0}, "on_each_pair's_order": {"agree": 6, "disagree": 0}, "mean_difference": 0.095, "mean_absolute_difference_as_percent_of_the_mean_size": 11.4, "mean_absolute_difference_in_changes_between_members_as_percent_of_their_mean_size": 6.8}}}, {"quantity": "the largest rise on the whole way from the reactants to the products, any desorption included, in eV", "methods_and_checks": [{"for": ["GaCH₃(g) + H* → GaH(CH₃)*"], "about": "Plane-wave PAW DFT on slabs in the DFT code, with no zero-point terms. A learned potential proposed the structures, r²SCAN+rVV10 converged them, and any other method is a single point on those. This sort of step hasn't been checked against measurements. Where 17 of our saddles' energies from the gas were set against experiments, mostly for small molecules on silicon and metals, r²SCAN+rVV10 was off by 0.38 eV on average (70% of their mean size), and too low in 16. On the same structures the error was 0.30 eV (55%) in rev-vdW-DF2, 0.28 eV (51%) in RPBE. RPBE has no dispersion term, so can put a state that dispersion binds, as it does a large adsorbed molecule, far too high. The methods' agreement is therefore also counted without it."}, {"for": ["GeCl₂(g) + H* → GeHCl₂*", "GeH₂(g) + H* → GeH₃*", "SiCl₂(g) + H* → SiHCl₂*", "SiHSiH₃(g) + H* → SiH₂(SiH₃)*", "SiH₂(g) + H* → SiH₃*", "SnCl₂(g) + H* → SnHCl₂*"], "about": "Plane-wave PAW DFT on slabs in the DFT code, with no zero-point terms. A learned potential proposed the structures, r²SCAN+rVV10 converged them, and any other method is a single point on those. This sort of step hasn't been checked against measurements. Where 17 of our saddles' energies from the gas were set against experiments, mostly for small molecules on silicon and metals, r²SCAN+rVV10 was off by 0.38 eV on average (70% of their mean size), and too low in 16. On the same structures the error was 0.30 eV (55%) in rev-vdW-DF2, 0.28 eV (51%) in RPBE. RPBE has no dispersion term, so can put a state that dispersion binds, as it does a large adsorbed molecule, far too high. The methods' agreement is therefore also counted without it. A value “on a cluster” is a hybrid's on the slab, corrected to the named method on a cluster that is cut from it, and so isn't independent of that hybrid's."}], "members": [{"member": "GaCH₃(g) + H* → GaH(CH₃)*", "r²SCAN+rVV10": 0.38, "HSE06-D3(BJ)": 0.59, "rev-vdW-DF2": 0.36, "RPBE": 0.53, "ωB97M-V": 0.96}, {"member": "GeCl₂(g) + H* → GeHCl₂*", "r²SCAN+rVV10": 1.17, "CCSD(T) on a cluster": 1.26, "HSE06-D3(BJ)": 1.21, "rev-vdW-DF2": 1.22, "RPBE": 1.34, "ωB97M-V": 1.31}, {"member": "GeH₂(g) + H* → GeH₃*", "r²SCAN+rVV10": 0.06, "CCSD(T) on a cluster": 0.1, "HSE06-D3(BJ)": 0.1, "rev-vdW-DF2": 0.08, "RPBE": 0.13, "ωB97M-V": 0.19}, {"member": "SiCl₂(g) + H* → SiHCl₂*", "r²SCAN+rVV10": 0.66, "CCSD(T) on a cluster": 0.77, "HSE06-D3(BJ)": 0.68, "rev-vdW-DF2": 0.72, "RPBE": 0.75, "ωB97M-V": 0.82}, {"member": "SiHSiH₃(g) + H* → SiH₂(SiH₃)*", "note": "No saddle was found. Its own record lists a doubt.", "r²SCAN+rVV10": 0.0}, {"member": "SiH₂(g) + H* → SiH₃*", "note": "No saddle was found. Its own record lists a doubt.", "r²SCAN+rVV10": 0.0}, {"member": "SnCl₂(g) + H* → SnHCl₂*", "r²SCAN+rVV10": 1.45, "CCSD(T) on a cluster": 1.59, "HSE06-D3(BJ)": 1.49, "rev-vdW-DF2": 1.47, "RPBE": 1.64, "ωB97M-V on a cluster": 1.58}], "agreement": {"margin": 0.03, "all methods but RPBE and CCSD(T) on a cluster and ωB97M-V on a cluster": {"on_each_member's_sign": {"agree": 5, "disagree": 0}, "on_each_pair's_order": {"agree": 9, "disagree": 1}}, "all methods": {"on_each_member's_sign": {"agree": 5, "disagree": 0}, "on_each_pair's_order": {"agree": 9, "disagree": 1}}, "HSE06-D3(BJ) against r²SCAN+rVV10": {"on_each_member's_sign": {"agree": 5, "disagree": 0}, "on_each_pair's_order": {"agree": 10, "disagree": 0}, "mean_difference": 0.07, "mean_absolute_difference_as_percent_of_the_mean_size": 9.4, "mean_absolute_difference_in_changes_between_members_as_percent_of_their_mean_size": 10.6}, "rev-vdW-DF2 against r²SCAN+rVV10": {"on_each_member's_sign": {"agree": 5, "disagree": 0}, "on_each_pair's_order": {"agree": 10, "disagree": 0}, "mean_difference": 0.026, "mean_absolute_difference_as_percent_of_the_mean_size": 4.6, "mean_absolute_difference_in_changes_between_members_as_percent_of_their_mean_size": 5.3}, "ωB97M-V against r²SCAN+rVV10": {"on_each_member's_sign": {"agree": 4, "disagree": 0}, "on_each_pair's_order": {"agree": 5, "disagree": 1}, "mean_difference": 0.253, "mean_absolute_difference_as_percent_of_the_mean_size": 44.5, "mean_absolute_difference_in_changes_between_members_as_percent_of_their_mean_size": 38.0}, "RPBE against r²SCAN+rVV10": {"on_each_member's_sign": {"agree": 5, "disagree": 0}, "on_each_pair's_order": {"agree": 10, "disagree": 0}, "mean_difference": 0.134, "mean_absolute_difference_as_percent_of_the_mean_size": 18.0, "mean_absolute_difference_in_changes_between_members_as_percent_of_their_mean_size": 9.0}, "CCSD(T) on a cluster against r²SCAN+rVV10": {"on_each_member's_sign": {"agree": 4, "disagree": 0}, "on_each_pair's_order": {"agree": 6, "disagree": 0}, "mean_difference": 0.095, "mean_absolute_difference_as_percent_of_the_mean_size": 11.4, "mean_absolute_difference_in_changes_between_members_as_percent_of_their_mean_size": 6.8}}}, {"quantity": "the saddle's energy from the gas, in eV", "methods_and_checks": [{"for": ["GaCH₃(g) + H* → GaH(CH₃)*"], "about": "Plane-wave PAW DFT on slabs in the DFT code, with no zero-point terms. A learned potential proposed the structures, r²SCAN+rVV10 converged them, and any other method is a single point on those. This sort of step hasn't been checked against measurements. Where 17 of our saddles' energies from the gas were set against experiments, mostly for small molecules on silicon and metals, r²SCAN+rVV10 was off by 0.38 eV on average (70% of their mean size), and too low in 16. On the same structures the error was 0.30 eV (55%) in rev-vdW-DF2, 0.28 eV (51%) in RPBE. RPBE has no dispersion term, so can put a state that dispersion binds, as it does a large adsorbed molecule, far too high. The methods' agreement is therefore also counted without it."}, {"for": ["GeCl₂(g) + H* → GeHCl₂*", "GeH₂(g) + H* → GeH₃*", "SiCl₂(g) + H* → SiHCl₂*", "SiHSiH₃(g) + H* → SiH₂(SiH₃)*", "SiH₂(g) + H* → SiH₃*", "SnCl₂(g) + H* → SnHCl₂*"], "about": "Plane-wave PAW DFT on slabs in the DFT code, with no zero-point terms. A learned potential proposed the structures, r²SCAN+rVV10 converged them, and any other method is a single point on those. This sort of step hasn't been checked against measurements. Where 17 of our saddles' energies from the gas were set against experiments, mostly for small molecules on silicon and metals, r²SCAN+rVV10 was off by 0.38 eV on average (70% of their mean size), and too low in 16. On the same structures the error was 0.30 eV (55%) in rev-vdW-DF2, 0.28 eV (51%) in RPBE. RPBE has no dispersion term, so can put a state that dispersion binds, as it does a large adsorbed molecule, far too high. The methods' agreement is therefore also counted without it. A value “on a cluster” is a hybrid's on the slab, corrected to the named method on a cluster that is cut from it, and so isn't independent of that hybrid's."}], "members": [{"member": "GaCH₃(g) + H* → GaH(CH₃)*", "r²SCAN+rVV10": -0.01, "HSE06-D3(BJ)": 0.07, "rev-vdW-DF2": 0.01, "RPBE": 0.53, "ωB97M-V": 0.76}, {"member": "GeCl₂(g) + H* → GeHCl₂*", "r²SCAN+rVV10": 0.55, "CCSD(T) on a cluster": 0.78, "HSE06-D3(BJ)": 0.47, "rev-vdW-DF2": 0.65, "RPBE": 1.34, "ωB97M-V": 0.83}, {"member": "GeH₂(g) + H* → GeH₃*", "r²SCAN+rVV10": -0.95, "CCSD(T) on a cluster": -0.63, "HSE06-D3(BJ)": -0.93, "rev-vdW-DF2": -0.84, "RPBE": -0.35, "ωB97M-V": -0.5}, {"member": "SiCl₂(g) + H* → SiHCl₂*", "r²SCAN+rVV10": 0.02, "CCSD(T) on a cluster": 0.35, "HSE06-D3(BJ)": -0.08, "rev-vdW-DF2": 0.13, "RPBE": 0.69, "ωB97M-V": 0.4}, {"member": "SiHSiH₃(g) + H* → SiH₂(SiH₃)*", "note": "A path with no barrier was found."}, {"member": "SiH₂(g) + H* → SiH₃*", "note": "A path with no barrier was found."}, {"member": "SnCl₂(g) + H* → SnHCl₂*", "r²SCAN+rVV10": 0.8, "CCSD(T) on a cluster": 0.91, "HSE06-D3(BJ)": 0.7, "rev-vdW-DF2": 0.87, "RPBE": 1.63, "ωB97M-V on a cluster": 0.9}], "agreement": {"margin": 0.03, "all methods but RPBE and CCSD(T) on a cluster and ωB97M-V on a cluster": {"on_each_member's_sign": {"agree": 3, "disagree": 1, "too_close_to_tell": 1}, "on_each_pair's_order": {"agree": 9, "disagree": 1}}, "all methods": {"on_each_member's_sign": {"agree": 3, "disagree": 1, "too_close_to_tell": 1}, "on_each_pair's_order": {"agree": 9, "disagree": 1}}, "HSE06-D3(BJ) against r²SCAN+rVV10": {"on_each_member's_sign": {"agree": 3, "disagree": 0, "too_close_to_tell": 2}, "on_each_pair's_order": {"agree": 9, "disagree": 0, "too_close_to_tell": 1}, "mean_difference": -0.036, "mean_absolute_difference_as_percent_of_the_mean_size": 16.3, "mean_absolute_difference_in_changes_between_members_as_percent_of_their_mean_size": 11.8}, "rev-vdW-DF2 against r²SCAN+rVV10": {"on_each_member's_sign": {"agree": 3, "disagree": 0, "too_close_to_tell": 2}, "on_each_pair's_order": {"agree": 9, "disagree": 0, "too_close_to_tell": 1}, "mean_difference": 0.082, "mean_absolute_difference_as_percent_of_the_mean_size": 17.6, "mean_absolute_difference_in_changes_between_members_as_percent_of_their_mean_size": 5.4}, "ωB97M-V against r²SCAN+rVV10": {"on_each_member's_sign": {"agree": 2, "disagree": 0, "too_close_to_tell": 2}, "on_each_pair's_order": {"agree": 5, "disagree": 0, "too_close_to_tell": 1}, "mean_difference": 0.47, "mean_absolute_difference_as_percent_of_the_mean_size": 122.9, "mean_absolute_difference_in_changes_between_members_as_percent_of_their_mean_size": 34.0}, "RPBE against r²SCAN+rVV10": {"on_each_member's_sign": {"agree": 3, "disagree": 0, "too_close_to_tell": 2}, "on_each_pair's_order": {"agree": 9, "disagree": 0, "too_close_to_tell": 1}, "mean_difference": 0.686, "mean_absolute_difference_as_percent_of_the_mean_size": 147.2, "mean_absolute_difference_in_changes_between_members_as_percent_of_their_mean_size": 19.0}, "CCSD(T) on a cluster against r²SCAN+rVV10": {"on_each_member's_sign": {"agree": 3, "disagree": 0, "too_close_to_tell": 1}, "on_each_pair's_order": {"agree": 6, "disagree": 0}, "mean_difference": 0.247, "mean_absolute_difference_as_percent_of_the_mean_size": 42.7, "mean_absolute_difference_in_changes_between_members_as_percent_of_their_mean_size": 13.0}}}, {"quantity": "the adsorption energy, in eV", "methods_and_checks": [{"for": ["GaCH₃(g) + H* → GaH(CH₃)*"], "about": "Plane-wave PAW DFT on slabs in the DFT code, with no zero-point terms. A learned potential proposed the structures, r²SCAN+rVV10 converged them, and any other method is a single point on those. This sort of step hasn't been checked against measurements. Where 17 of our saddles' energies from the gas were set against experiments, mostly for small molecules on silicon and metals, r²SCAN+rVV10 was off by 0.38 eV on average (70% of their mean size), and too low in 16. On the same structures the error was 0.30 eV (55%) in rev-vdW-DF2, 0.28 eV (51%) in RPBE. RPBE has no dispersion term, so can put a state that dispersion binds, as it does a large adsorbed molecule, far too high. The methods' agreement is therefore also counted without it."}, {"for": ["GeCl₂(g) + H* → GeHCl₂*", "GeH₂(g) + H* → GeH₃*", "SiCl₂(g) + H* → SiHCl₂*", "SnCl₂(g) + H* → SnHCl₂*"], "about": "Plane-wave PAW DFT on slabs in the DFT code, with no zero-point terms. A learned potential proposed the structures, r²SCAN+rVV10 converged them, and any other method is a single point on those. This sort of step hasn't been checked against measurements. Where 17 of our saddles' energies from the gas were set against experiments, mostly for small molecules on silicon and metals, r²SCAN+rVV10 was off by 0.38 eV on average (70% of their mean size), and too low in 16. On the same structures the error was 0.30 eV (55%) in rev-vdW-DF2, 0.28 eV (51%) in RPBE. RPBE has no dispersion term, so can put a state that dispersion binds, as it does a large adsorbed molecule, far too high. The methods' agreement is therefore also counted without it. A value “on a cluster” is a hybrid's on the slab, corrected to the named method on a cluster that is cut from it, and so isn't independent of that hybrid's."}], "members": [{"member": "GaCH₃(g) + H* → GaH(CH₃)*", "r²SCAN+rVV10": -0.39, "HSE06-D3(BJ)": -0.53, "rev-vdW-DF2": -0.35, "RPBE": 0.1, "ωB97M-V": -0.2}, {"member": "GeCl₂(g) + H* → GeHCl₂*", "r²SCAN+rVV10": -0.62, "CCSD(T) on a cluster": -0.48, "HSE06-D3(BJ)": -0.74, "rev-vdW-DF2": -0.57, "RPBE": 0.0, "ωB97M-V": -0.48}, {"member": "GeH₂(g) + H* → GeH₃*", "r²SCAN+rVV10": -1.01, "CCSD(T) on a cluster": -0.73, "HSE06-D3(BJ)": -1.03, "rev-vdW-DF2": -0.92, "RPBE": -0.48, "ωB97M-V": -0.69}, {"member": "SiCl₂(g) + H* → SiHCl₂*", "r²SCAN+rVV10": -0.64, "CCSD(T) on a cluster": -0.42, "HSE06-D3(BJ)": -0.76, "rev-vdW-DF2": -0.59, "RPBE": -0.06, "ωB97M-V": -0.41}, {"member": "SnCl₂(g) + H* → SnHCl₂*", "r²SCAN+rVV10": -0.65, "CCSD(T) on a cluster": -0.68, "HSE06-D3(BJ)": -0.8, "rev-vdW-DF2": -0.6, "RPBE": -0.01, "ωB97M-V on a cluster": -0.69}], "agreement": {"margin": 0.03, "all methods but RPBE and CCSD(T) on a cluster and ωB97M-V on a cluster": {"on_each_member's_sign": {"agree": 5, "disagree": 0}, "on_each_pair's_order": {"agree": 7, "disagree": 0, "too_close_to_tell": 3}}, "all methods": {"on_each_member's_sign": {"agree": 2, "disagree": 1, "too_close_to_tell": 2}, "on_each_pair's_order": {"agree": 7, "disagree": 2, "too_close_to_tell": 1}}, "HSE06-D3(BJ) against r²SCAN+rVV10": {"on_each_member's_sign": {"agree": 5, "disagree": 0}, "on_each_pair's_order": {"agree": 7, "disagree": 0, "too_close_to_tell": 3}, "mean_difference": -0.11, "mean_absolute_difference_as_percent_of_the_mean_size": 16.6, "mean_absolute_difference_in_changes_between_members_as_percent_of_their_mean_size": 22.0}, "rev-vdW-DF2 against r²SCAN+rVV10": {"on_each_member's_sign": {"agree": 5, "disagree": 0}, "on_each_pair's_order": {"agree": 7, "disagree": 0, "too_close_to_tell": 3}, "mean_difference": 0.056, "mean_absolute_difference_as_percent_of_the_mean_size": 8.5, "mean_absolute_difference_in_changes_between_members_as_percent_of_their_mean_size": 7.9}, "ωB97M-V against r²SCAN+rVV10": {"on_each_member's_sign": {"agree": 4, "disagree": 0}, "on_each_pair's_order": {"agree": 5, "disagree": 0, "too_close_to_tell": 1}, "mean_difference": 0.22, "mean_absolute_difference_as_percent_of_the_mean_size": 33.1, "mean_absolute_difference_in_changes_between_members_as_percent_of_their_mean_size": 30.9}, "RPBE against r²SCAN+rVV10": {"on_each_member's_sign": {"agree": 2, "disagree": 1, "too_close_to_tell": 2}, "on_each_pair's_order": {"agree": 7, "disagree": 0, "too_close_to_tell": 3}, "mean_difference": 0.572, "mean_absolute_difference_as_percent_of_the_mean_size": 86.4, "mean_absolute_difference_in_changes_between_members_as_percent_of_their_mean_size": 30.7}, "CCSD(T) on a cluster against r²SCAN+rVV10": {"on_each_member's_sign": {"agree": 4, "disagree": 0}, "on_each_pair's_order": {"agree": 3, "disagree": 0, "too_close_to_tell": 3}, "mean_difference": 0.153, "mean_absolute_difference_as_percent_of_the_mean_size": 22.9, "mean_absolute_difference_in_changes_between_members_as_percent_of_their_mean_size": 85.6}}}, {"quantity": "the reaction energy, in eV", "methods_and_checks": [{"for": ["GaCH₃(g) + H* → GaH(CH₃)*"], "about": "Plane-wave PAW DFT on slabs in the DFT code, with no zero-point terms. A learned potential proposed the structures, r²SCAN+rVV10 converged them, and any other method is a single point on those. This sort of step hasn't been checked against measurements. Where 17 of our saddles' energies from the gas were set against experiments, mostly for small molecules on silicon and metals, r²SCAN+rVV10 was off by 0.38 eV on average (70% of their mean size), and too low in 16. On the same structures the error was 0.30 eV (55%) in rev-vdW-DF2, 0.28 eV (51%) in RPBE. RPBE has no dispersion term, so can put a state that dispersion binds, as it does a large adsorbed molecule, far too high. The methods' agreement is therefore also counted without it."}, {"for": ["GeCl₂(g) + H* → GeHCl₂*", "GeH₂(g) + H* → GeH₃*", "SiCl₂(g) + H* → SiHCl₂*", "SiHSiH₃(g) + H* → SiH₂(SiH₃)*", "SiH₂(g) + H* → SiH₃*", "SnCl₂(g) + H* → SnHCl₂*"], "about": "Plane-wave PAW DFT on slabs in the DFT code, with no zero-point terms. A learned potential proposed the structures, r²SCAN+rVV10 converged them, and any other method is a single point on those. This sort of step hasn't been checked against measurements. Where 17 of our saddles' energies from the gas were set against experiments, mostly for small molecules on silicon and metals, r²SCAN+rVV10 was off by 0.38 eV on average (70% of their mean size), and too low in 16. On the same structures the error was 0.30 eV (55%) in rev-vdW-DF2, 0.28 eV (51%) in RPBE. RPBE has no dispersion term, so can put a state that dispersion binds, as it does a large adsorbed molecule, far too high. The methods' agreement is therefore also counted without it. A value “on a cluster” is a hybrid's on the slab, corrected to the named method on a cluster that is cut from it, and so isn't independent of that hybrid's."}], "members": [{"member": "GaCH₃(g) + H* → GaH(CH₃)*", "r²SCAN+rVV10": -1.58, "HSE06-D3(BJ)": -1.57, "rev-vdW-DF2": -1.29, "RPBE": -0.8, "ωB97M-V": -1.29}, {"member": "GeCl₂(g) + H* → GeHCl₂*", "r²SCAN+rVV10": -1.13, "CCSD(T) on a cluster": -1.09, "HSE06-D3(BJ)": -1.27, "rev-vdW-DF2": -0.8, "RPBE": -0.18, "ωB97M-V": -1.0}, {"member": "GeH₂(g) + H* → GeH₃*", "r²SCAN+rVV10": -2.35, "CCSD(T) on a cluster": -2.2, "HSE06-D3(BJ)": -2.39, "rev-vdW-DF2": -2.06, "RPBE": -1.64, "ωB97M-V": -2.1}, {"member": "SiCl₂(g) + H* → SiHCl₂*", "r²SCAN+rVV10": -2.1, "CCSD(T) on a cluster": -2.0, "HSE06-D3(BJ)": -2.21, "rev-vdW-DF2": -1.77, "RPBE": -1.18, "ωB97M-V": -1.88}, {"member": "SiHSiH₃(g) + H* → SiH₂(SiH₃)*", "note": "Its own record lists a doubt.", "r²SCAN+rVV10": -3.1, "CCSD(T) on a cluster": -2.97, "HSE06-D3(BJ)": -3.23, "rev-vdW-DF2": -2.86, "RPBE": -2.33, "ωB97M-V": -2.89}, {"member": "SiH₂(g) + H* → SiH₃*", "note": "Its own record lists a doubt.", "r²SCAN+rVV10": -3.04, "CCSD(T) on a cluster": -2.82, "HSE06-D3(BJ)": -3.09, "rev-vdW-DF2": -2.79, "RPBE": -2.44, "ωB97M-V": -2.76}, {"member": "SnCl₂(g) + H* → SnHCl₂*", "r²SCAN+rVV10": -0.68, "CCSD(T) on a cluster": -0.71, "HSE06-D3(BJ)": -0.86, "rev-vdW-DF2": -0.41, "RPBE": 0.22, "ωB97M-V on a cluster": -0.74}], "agreement": {"margin": 0.03, "all methods but RPBE and CCSD(T) on a cluster and ωB97M-V on a cluster": {"on_each_member's_sign": {"agree": 7, "disagree": 0}, "on_each_pair's_order": {"agree": 21, "disagree": 0}}, "all methods": {"on_each_member's_sign": {"agree": 6, "disagree": 1}, "on_each_pair's_order": {"agree": 20, "disagree": 1}}, "HSE06-D3(BJ) against r²SCAN+rVV10": {"on_each_member's_sign": {"agree": 7, "disagree": 0}, "on_each_pair's_order": {"agree": 21, "disagree": 0}, "mean_difference": -0.0914, "mean_absolute_difference_as_percent_of_the_mean_size": 4.7, "mean_absolute_difference_in_changes_between_members_as_percent_of_their_mean_size": 7.2}, "rev-vdW-DF2 against r²SCAN+rVV10": {"on_each_member's_sign": {"agree": 7, "disagree": 0}, "on_each_pair's_order": {"agree": 21, "disagree": 0}, "mean_difference": 0.286, "mean_absolute_difference_as_percent_of_the_mean_size": 14.3, "mean_absolute_difference_in_changes_between_members_as_percent_of_their_mean_size": 3.8}, "ωB97M-V against r²SCAN+rVV10": {"on_each_member's_sign": {"agree": 6, "disagree": 0}, "on_each_pair's_order": {"agree": 15, "disagree": 0}, "mean_difference": 0.23, "mean_absolute_difference_as_percent_of_the_mean_size": 10.4, "mean_absolute_difference_in_changes_between_members_as_percent_of_their_mean_size": 7.2}, "RPBE against r²SCAN+rVV10": {"on_each_member's_sign": {"agree": 6, "disagree": 1}, "on_each_pair's_order": {"agree": 20, "disagree": 1}, "mean_difference": 0.804, "mean_absolute_difference_as_percent_of_the_mean_size": 40.3, "mean_absolute_difference_in_changes_between_members_as_percent_of_their_mean_size": 13.5}, "CCSD(T) on a cluster against r²SCAN+rVV10": {"on_each_member's_sign": {"agree": 6, "disagree": 0}, "on_each_pair's_order": {"agree": 15, "disagree": 0}, "mean_difference": 0.102, "mean_absolute_difference_as_percent_of_the_mean_size": 5.4, "mean_absolute_difference_in_changes_between_members_as_percent_of_their_mean_size": 8.9}}}]}